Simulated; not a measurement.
{"formula": "Ti3O5", "space_group": "C2/m", "property": "shifts of the vibrations at Γ with pressure", "method": {"name": "harmonic modes at Γ, from force constants by displacements in r²SCAN+U, in cells with 2% less and more volume, with the shape and atoms relaxed, in the same magnetic order", "program": "The DFT code, with our own scripts for the modes and their slopes", "known_error": "We haven't tested a magnet's slopes against measurement, but in 14 insulators without moments, half of 62 measured slopes, all under 10 cm⁻¹ per GPa, were met within 0.4."}, "notes": ["A Grüneisen parameter is −d ln ν/d ln V, and a slope is that times the frequency over the bulk modulus, both at zero pressure and 0 K.", "In our tests, two codes' Grüneisen parameters differed by up to 0.15 for lines above 170 cm⁻¹, and mostly by up to 0.4 for those from 90 to 150, and none under 90 was compared. For a line near 90 cm⁻¹ that pressure softens fast, they were −5.9 and −4.4.", "Polar modes are taken at their transverse frequencies.", "The cell's angles change too, so the axes' changes needn't add up to the volume's.", "The remaining notes are on the crystal's structure and ground state.", "A real form can lie above another if it is made at high pressure or temperature. DFT can also misrank two forms, as r²SCAN puts rutile above anatase, and hcp Co above bcc.", "r²SCAN+U can choose the wrong magnetic order, or give one to a crystal that really has none.", "A U can give moments to a compound with one d electron that really has none, as it does the metal SrVO₃, and VO₂, whose ions really pair."], "caution": "The crystal's structure or ground state is in some doubt; see the notes after the results.", "structure": {"cell": {"a": 9.95, "b": 3.808, "c": 9.507, "beta": 91.59}, "sites": [["Ti", "4i", 0.0605, 0, 0.3579], ["Ti", "4i", 0.1336, 0, 0.0478], ["Ti", "4i", 0.2144, 0, 0.7319], ["O", "4i", 0.0465, 0, 0.8462], ["O", "4i", 0.1247, 0, 0.5631], ["O", "4i", 0.2468, 0, 0.2435], ["O", "4i", 0.3187, 0, 0.9384], ["O", "4i", 0.399, 0, 0.6583]], "relaxed_in": "r²SCAN+U (U = 1.4 eV on Ti)", "starting_structure": "a measured one from the Crystallography Open Database"}, "values": {"highest_mode_slope_cm-1_per_GPa": 1.2, "highest_mode_gruneisen_parameter": 0.23, "least_gruneisen_parameter_of_modes_from_50_cm-1": -0.29, "modes": [{"frequency_cm-1": 87, "symmetry": "Bg", "allowed_in": "Raman", "gruneisen_parameter": 3.9, "slope_cm-1_per_GPa": 2.4, "kinetic_energy_and_motion": "Ti 87%"}, {"frequency_cm-1": 121, "symmetry": "Au", "allowed_in": "infrared", "gruneisen_parameter": 8.5, "slope_cm-1_per_GPa": 7.1, "kinetic_energy_and_motion": "Ti 83%, O 17%"}, {"frequency_cm-1": 121, "symmetry": "Ag", "allowed_in": "Raman", "gruneisen_parameter": 2.0, "slope_cm-1_per_GPa": 1.6, "kinetic_energy_and_motion": "Ti 67%, O 33%"}, {"frequency_cm-1": 165, "symmetry": "Au", "allowed_in": "infrared", "gruneisen_parameter": 1.7, "slope_cm-1_per_GPa": 2.0, "kinetic_energy_and_motion": "Ti 51%, O 49%"}, {"frequency_cm-1": 171, "symmetry": "Bg", "allowed_in": "Raman", "gruneisen_parameter": 2.6, "slope_cm-1_per_GPa": 3.1, "kinetic_energy_and_motion": "Ti 86%"}, {"frequency_cm-1": 172, "symmetry": "Bu", "allowed_in": "infrared", "gruneisen_parameter": 1.78, "slope_cm-1_per_GPa": 2.1, "kinetic_energy_and_motion": "Ti 76%, O 24%"}, {"frequency_cm-1": 187, "symmetry": "Ag", "allowed_in": "Raman", "gruneisen_parameter": 1.01, "slope_cm-1_per_GPa": 1.3, "kinetic_energy_and_motion": "Ti 84%, O 16%"}, {"frequency_cm-1": 209, "symmetry": "Au", "allowed_in": "infrared", "gruneisen_parameter": 1.3, "slope_cm-1_per_GPa": 1.9, "kinetic_energy_and_motion": "Ti 80%, O 20%"}, {"frequency_cm-1": 213, "symmetry": "Bg", "allowed_in": "Raman", "gruneisen_parameter": 1.56, "slope_cm-1_per_GPa": 2.3, "kinetic_energy_and_motion": "Ti 89%"}, {"frequency_cm-1": 229, "symmetry": "Ag", "allowed_in": "Raman", "gruneisen_parameter": 1.52, "slope_cm-1_per_GPa": 2.4, "kinetic_energy_and_motion": "Ti 72%, O 28%"}, {"frequency_cm-1": 240, "symmetry": "Bg", "allowed_in": "Raman", "gruneisen_parameter": 0.93, "slope_cm-1_per_GPa": 1.5, "kinetic_energy_and_motion": "O 84%, Ti 16%"}, {"frequency_cm-1": 248, "symmetry": "Bu", "allowed_in": "infrared", "gruneisen_parameter": 2.1, "slope_cm-1_per_GPa": 3.6, "kinetic_energy_and_motion": "Ti 76%, O 24%"}, {"frequency_cm-1": 249, "symmetry": "Ag", "allowed_in": "Raman", "gruneisen_parameter": 1.76, "slope_cm-1_per_GPa": 3.0, "kinetic_energy_and_motion": "O 55%, Ti 45%"}, {"frequency_cm-1": 250, "symmetry": "Au", "allowed_in": "infrared", "gruneisen_parameter": -0.29, "slope_cm-1_per_GPa": -0.5, "kinetic_energy_and_motion": "O 98%"}, {"frequency_cm-1": 259, "symmetry": "Bg", "allowed_in": "Raman", "gruneisen_parameter": 0.13, "slope_cm-1_per_GPa": 0.2, "kinetic_energy_and_motion": "O 92%"}, {"frequency_cm-1": 281, "symmetry": "Bu", "allowed_in": "infrared", "gruneisen_parameter": 0.68, "slope_cm-1_per_GPa": 1.3, "kinetic_energy_and_motion": "O 71%, Ti 29%"}, {"frequency_cm-1": 297, "symmetry": "Bu", "allowed_in": "infrared", "gruneisen_parameter": 0.66, "slope_cm-1_per_GPa": 1.4, "kinetic_energy_and_motion": "Ti 68%, O 32%"}, {"frequency_cm-1": 299, "symmetry": "Ag", "allowed_in": "Raman", "gruneisen_parameter": 1.13, "slope_cm-1_per_GPa": 2.3, "kinetic_energy_and_motion": "Ti 56%, O 44%"}, {"frequency_cm-1": 320, "symmetry": "Ag", "allowed_in": "Raman", "gruneisen_parameter": 0.65, "slope_cm-1_per_GPa": 1.4, "kinetic_energy_and_motion": "Ti 74%, O 26%"}, {"frequency_cm-1": 323, "symmetry": "Bu", "allowed_in": "infrared", "gruneisen_parameter": 1.53, "slope_cm-1_per_GPa": 3.4, "kinetic_energy_and_motion": "Ti 68%, O 32%"}, {"frequency_cm-1": 336, "symmetry": "Ag", "allowed_in": "Raman", "gruneisen_parameter": 1.42, "slope_cm-1_per_GPa": 3.3, "kinetic_energy_and_motion": "O 65%, Ti 35%"}, {"frequency_cm-1": 356, "symmetry": "Bu", "allowed_in": "infrared", "gruneisen_parameter": 1.14, "slope_cm-1_per_GPa": 2.8, "kinetic_energy_and_motion": "O 70%, Ti 30%"}, {"frequency_cm-1": 379, "symmetry": "Bu", "allowed_in": "infrared", "gruneisen_parameter": 1.3, "slope_cm-1_per_GPa": 3.4, "kinetic_energy_and_motion": "O 74%, Ti 26%; stretches Ti–O"}, {"frequency_cm-1": 380, "symmetry": "Ag", "allowed_in": "Raman", "gruneisen_parameter": 1.25, "slope_cm-1_per_GPa": 3.3, "kinetic_energy_and_motion": "Ti 71%, O 29%"}, {"frequency_cm-1": 406, "symmetry": "Ag", "allowed_in": "Raman", "gruneisen_parameter": 0.78, "slope_cm-1_per_GPa": 2.2, "kinetic_energy_and_motion": "O 72%, Ti 28%"}, {"frequency_cm-1": 414, "symmetry": "Bu", "allowed_in": "infrared", "gruneisen_parameter": 1.31, "slope_cm-1_per_GPa": 3.8, "kinetic_energy_and_motion": "O 74%, Ti 26%; stretches Ti–O"}, {"frequency_cm-1": 417, "symmetry": "Ag", "allowed_in": "Raman", "gruneisen_parameter": 1.39, "slope_cm-1_per_GPa": 4.0, "kinetic_energy_and_motion": "O 88%; stretches Ti–O"}, {"frequency_cm-1": 435, "symmetry": "Bg", "allowed_in": "Raman", "gruneisen_parameter": 2.88, "slope_cm-1_per_GPa": 8.7, "kinetic_energy_and_motion": "O 91%; stretches Ti–O"}, {"frequency_cm-1": 437, "symmetry": "Au", "allowed_in": "infrared", "gruneisen_parameter": 2.42, "slope_cm-1_per_GPa": 7.3, "kinetic_energy_and_motion": "O 90%; stretches Ti–O"}, {"frequency_cm-1": 441, "symmetry": "Ag", "allowed_in": "Raman", "gruneisen_parameter": 0.75, "slope_cm-1_per_GPa": 2.3, "kinetic_energy_and_motion": "O 97%"}, {"frequency_cm-1": 446, "symmetry": "Bu", "allowed_in": "infrared", "gruneisen_parameter": 0.52, "slope_cm-1_per_GPa": 1.6, "kinetic_energy_and_motion": "O 93%"}, {"frequency_cm-1": 474, "symmetry": "Ag", "allowed_in": "Raman", "gruneisen_parameter": 1.65, "slope_cm-1_per_GPa": 5.4, "kinetic_energy_and_motion": "O 90%; stretches Ti–O"}, {"frequency_cm-1": 479, "symmetry": "Bu", "allowed_in": "infrared", "gruneisen_parameter": 1.36, "slope_cm-1_per_GPa": 4.5, "kinetic_energy_and_motion": "O 76%, Ti 24%; stretches Ti–O"}, {"frequency_cm-1": 485, "symmetry": "Ag", "allowed_in": "Raman", "gruneisen_parameter": 0.6, "slope_cm-1_per_GPa": 2.0, "kinetic_energy_and_motion": "O 96%"}, {"frequency_cm-1": 489, "symmetry": "Bu", "allowed_in": "infrared", "gruneisen_parameter": 0.95, "slope_cm-1_per_GPa": 3.2, "kinetic_energy_and_motion": "O 93%; stretches Ti–O"}, {"frequency_cm-1": 492, "symmetry": "Au", "allowed_in": "infrared", "gruneisen_parameter": 2.06, "slope_cm-1_per_GPa": 7.0, "kinetic_energy_and_motion": "O 92%; stretches Ti–O"}, {"frequency_cm-1": 494, "symmetry": "Bu", "allowed_in": "infrared", "gruneisen_parameter": 1.15, "slope_cm-1_per_GPa": 3.9, "kinetic_energy_and_motion": "O 89%; stretches Ti–O"}, {"frequency_cm-1": 522, "symmetry": "Ag", "allowed_in": "Raman", "gruneisen_parameter": 0.92, "slope_cm-1_per_GPa": 3.3, "kinetic_energy_and_motion": "O 96%; stretches Ti–O"}, {"frequency_cm-1": 534, "symmetry": "Bu", "allowed_in": "infrared", "gruneisen_parameter": 0.87, "slope_cm-1_per_GPa": 3.2, "kinetic_energy_and_motion": "O 93%; stretches Ti–O"}, {"frequency_cm-1": 536, "symmetry": "Bg", "allowed_in": "Raman", "gruneisen_parameter": 1.73, "slope_cm-1_per_GPa": 6.4, "kinetic_energy_and_motion": "O 96%; stretches Ti–O"}, {"frequency_cm-1": 576, "symmetry": "Ag", "allowed_in": "Raman", "gruneisen_parameter": 1.45, "slope_cm-1_per_GPa": 5.8, "kinetic_energy_and_motion": "O 90%; stretches Ti–O"}, {"frequency_cm-1": 598, "symmetry": "Au", "allowed_in": "infrared", "gruneisen_parameter": 1.33, "slope_cm-1_per_GPa": 5.5, "kinetic_energy_and_motion": "O 99%; stretches Ti–O"}, {"frequency_cm-1": 625, "symmetry": "Bg", "allowed_in": "Raman", "gruneisen_parameter": 1.08, "slope_cm-1_per_GPa": 4.7, "kinetic_energy_and_motion": "O 98%; stretches Ti–O"}, {"frequency_cm-1": 721, "symmetry": "Bu", "allowed_in": "infrared", "gruneisen_parameter": 0.85, "slope_cm-1_per_GPa": 4.3, "kinetic_energy_and_motion": "O 82%, Ti 18%; stretches Ti–O"}, {"frequency_cm-1": 732, "symmetry": "Ag", "allowed_in": "Raman", "gruneisen_parameter": 0.23, "slope_cm-1_per_GPa": 1.2, "kinetic_energy_and_motion": "O 76%, Ti 24%; stretches Ti–O"}], "bulk_modulus_GPa": 144, "percent_change_of_axes_for_1_percent_of_volume": {"a": 0.46, "b": 0.16, "c": 0.38}}, "ground_state": {"method": "r²SCAN+U", "program": "dft", "energy_above_hull_meV_per_atom": 24, "magnetic_order": "antiferromagnetic"}, "notes_on_the_results": {"notes": ["A separate calculation of its harmonic spectrum, by frozen waves, found no imaginary mode at its own wavevectors.", "The remaining notes are on the crystal's structure and ground state.", "The crystal lies 24 meV per atom above another structure of this formula, one from our own calculations in space group Cmc2_1."]}, "run_times": {"this_property": ["r²SCAN+U relaxation in a fixed cell, 7 runs (16 atoms, 240 k-points, spin-polarised): from 60 s (2 steps) to 2.6 min (7 steps) on 16 vCPUs (Intel Xeon), summing to 12 min.", "r²SCAN+U finite-difference Γ-point phonons with their ground state, 3 runs (16 atoms, 240 k-points, spin-polarised): 36 to 49 min each on 16 vCPUs (Intel Xeon), summing to 2.0 h.", "Together these used 36 vCPU-hours."]}}